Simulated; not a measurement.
{"formula": "Hf2Be17", "space_group": "P6_3/mmc", "property": "relaxed structure and formation energy", "method": {"name": "r²SCAN", "program": "dft", "known_error": "On alloys and other crystals with few anions or none in our tests, it missed measured formation enthalpies by 0.05 eV per atom and volumes by 1.5% on average. Its competing phases and elements may have used any of our builds. Put on one zero, their energies agreed within 0.13 meV per atom in nine of ten, but about one magnetic run in fifty ended in another state."}, "notes": ["A learned potential took the relaxation's first steps, and DFT finished it. No distortion of lower symmetry was looked for, except any that an order of spins or orbitals brings, so the crystal may be unstable against one.", "The values with spin–orbit coupling rest on a further run, with no atom moved. All the others leave it out.", "The hull is built from a list of measured and predicted phases of these elements, in the same method. Most of those were relaxed by a learned potential and then loosely by DFT, which in a few left the potential's cell as it was.", "In our tests the cohesive energies of 22 transition metals missed by 0.4 eV per atom on average, and a compound carries its elements' errors in proportion.", "The states at the Fermi level are averaged over about 0.1 eV.", "A label such as Hf1 counts that element's sites, in the structure's order.", "The formation energy is relative to hcp Hf and hcp Be."], "caution": "Some of these results are doubtful; see the notes after them.", "structure": {"cell": {"a": 7.461, "c": 7.278}, "sites": [["Hf", "2b", 0, 0, 0.25], ["Hf", "2c", "1/3", "2/3", 0.25], ["Be", "4f", "1/3", "2/3", 0.6057], ["Be", "6g", 0.5, 0, 0], ["Be", "12j", 0.3775, 0.0459, 0.25], ["Be", "12k", 0.165, 0.33, 0.0127]], "relaxed_in": "r²SCAN", "before_relaxation": {"source": "a calculated one from the Materials Project", "space_group": "P6_3/mmc", "cell": {"a": 7.465, "c": 7.283}, "sites": [["Hf", "2b", 0, 0, 0.25], ["Hf", "2c", "1/3", "2/3", 0.25], ["Be", "4f", "1/3", "2/3", 0.6055], ["Be", "6g", 0.5, 0, 0], ["Be", "12j", 0.3766, 0.0459, 0.25], ["Be", "12k", 0.165, 0.33, 0.013]]}}, "values": {"formation_energy_eV_per_atom": -0.244, "energy_above_hull_meV_per_atom": 0, "cohesive_energy_eV_per_atom": 4.31, "band_gap_eV": 0.0, "states_at_fermi_level_per_eV_per_atom": 0.13, "unenhanced_sommerfeld_coefficient_mJ_per_K2_per_mol_of_atoms": 0.32, "density_g_per_cm3": 4.83, "volume_Å3_per_atom": 9.23, "magnetic_order": "none", "formation_energy_with_spin_orbit_eV_per_atom": -0.243, "band_gap_with_spin_orbit_eV": 0.0, "states_at_fermi_level_with_spin_orbit_per_eV_per_atom": 0.13, "dimensions_of_bonding": 3, "is_polar": false, "nearest_neighbours_Å": {"Be–Be": 2.1, "Hf–Be": 2.59}, "neighbours": {"Hf1": "18 Be (6 at 2.66, 6 at 2.74 and 6 at 2.86 Å) and 2 Hf at 3.64 Å", "Hf2": "20 Be at 2.59 to 2.82 Å", "Be1": "13 Be at 2.10 to 2.39 Å and 1 Hf at 2.59 Å", "Be2": "10 Be (4 at 2.14, 4 at 2.17 and 2 at 2.29 Å) and 2 Hf at 2.82 Å [icosahedron]", "Be3": "10 Be at 2.13 to 2.39 Å and 2 Hf at 2.66 and 2.68 Å [distorted icosahedron]", "Be4": "9 Be at 2.14 to 2.34 Å and 3 Hf (1 at 2.74, 1 at 2.78 and 1 at 2.86 Å) [distorted icosahedron]"}, "lowest_mixture_of_other_formulas": [{"formula": "HfBe13", "space_group": "Fm-3c", "share_of_atoms": 0.645, "formation_energy_eV_per_atom": -0.187, "structure_is_from": "the Materials Project"}, {"formula": "HfBe5", "space_group": "P6/mmm", "share_of_atoms": 0.355, "formation_energy_eV_per_atom": -0.251, "structure_is_from": "the Materials Project"}], "energy_above_that_mixture_meV_per_atom": -34}, "measured": ["Measured on Hf2Be17 (phase not stated): density 4.78 g/cm³ (X-ray)."], "notes_on_the_results": {"notes": ["Another structure of this formula, one from the Materials Project in space group R-3m, lies 1 meV per atom below the crystal, which counts as a tie, and has nearly the same volume.", "The relaxed crystal is itself among the listed phases, one from the Materials Project, and the Materials Project or the COD lists a sample in its space group.", "No moments survive from a start with parallel spins."]}, "run_times": {"relaxation_and_ground_state": ["The learned potential PET-MAD, first guess at the structure, which DFT may not use (38 atoms): 14 s on 4 vCPUs (AMD EPYC).", "r²SCAN single point, 2 runs (38 atoms): 10 s (5×5×5 k-mesh, light settings) and 18 s (36 k-points, spin-polarised) on 4 vCPUs (AMD EPYC).", "r²SCAN single point, 2 runs (38 atoms): 10 s (7×7×7 k-mesh) and 10 s (5×5×5 k-mesh, spin-polarised, light settings) on 16 vCPUs.", "r²SCAN relaxation (38 atoms, 5×5×5 k-mesh, 5 steps): 11 s on 16 vCPUs (AMD EPYC).", "r²SCAN single point with band energies (38 atoms, 162 k-points, bands at 80 k-points): 15 s on 16 vCPUs (AMD EPYC).", "r²SCAN single point with density of states (38 atoms, 4×4×4 k-mesh, 8×8×8 k-mesh for the density of states): 11 s on 16 vCPUs (AMD EPYC).", "r²SCAN+SOC single point with density of states (38 atoms, 4×4×4 k-mesh, 8×8×8 k-mesh for the density of states): 33 s on 16 vCPUs (AMD EPYC).", "Together these used 27 vCPU-minutes."]}}